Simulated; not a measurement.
{"formula": "NpSe3", "space_group": "P2_1/m", "property": "relaxed structure and formation energy", "method": {"name": "r²SCAN+rVV10", "program": "dft", "known_error": "On compounds of Pa to Cm in our tests, with or without rVV10, it missed over 50 measured formation enthalpies by 0.07 to 0.08 eV per atom and 147 volumes by 2.2% on average."}, "notes": ["The values with spin–orbit coupling rest on a further run, with no atom moved and the spins started along c. All the others leave it out. With Pa to Cm we haven't tested the coupling's effect on the formation energy, which can differ much between functionals.", "The hull is built from a list of measured and predicted phases of these elements, in the same method. Most of those were relaxed by a learned potential and then loosely by DFT, which in a few left the potential's cell as it was.", "In our tests the cohesive energies of Th to Cm missed by up to 1 eV per atom.", "A label such as Se1 counts that element's sites, in the structure's order.", "The formation energy is relative to α-Np and trigonal Se.", "A partly filled 5f shell has several states in r²SCAN, and a calculation can end in one that is up to 0.1 eV per atom above the lowest, with another gap and another ranking of the magnetic orders.", "The moments on neptunium are the spins alone, without the orbital moment, which opposes the spin and is usually as large or larger. The real moments on neptunium, and their order, may be quite different, or they may vanish.", "Neptunium has no stable isotope, so this crystal is radioactive.", "r²SCAN+rVV10 can give a metal moments that are too large, or that the real one lacks, and can choose the wrong order."], "caution": "Some of these results are doubtful; see the notes after them.", "values": {"formation_energy_eV_per_atom": -1.239, "energy_above_hull_meV_per_atom": 14, "cohesive_energy_eV_per_atom": 4.49, "band_gap_eV": 0.0, "states_at_fermi_level_per_eV_per_atom": null, "unenhanced_sommerfeld_coefficient_mJ_per_K2_per_mol_of_atoms": null, "density_g_per_cm3": 7.26, "volume_Å3_per_atom": 27.08, "magnetic_order": "antiferromagnetic", "kind_of_order_is_decided_in_this_method": false, "net_moment_μB_per_formula_unit": 0.0, "formation_energy_with_spin_orbit_eV_per_atom": -1.224, "band_gap_with_spin_orbit_eV": 0.0, "states_at_fermi_level_with_spin_orbit_per_eV_per_atom": null, "dimensions_of_bonding": 2, "is_polar": false, "nearest_neighbours_Å": {"Se–Se": 2.34, "Np–Se": 2.89}, "neighbours": {"Np": "8 Se at 2.89 to 2.95 Å", "Se1": "1 Se at 2.34 Å and 2 Np at 2.89 Å", "Se2": "1 Se at 2.34 Å and 2 Np at 2.92 Å", "Se3": "4 Np (2 at 2.89, 1 at 2.93 and 1 at 2.95 Å)"}, "lowest_mixture_of_other_formulas": [{"formula": "Np2Se5", "space_group": "P4_2/nmc", "share_of_atoms": 0.875, "formation_energy_eV_per_atom": -1.431, "structure_is_from": "the Materials Project"}, {"formula": "Se", "share_of_atoms": 0.125}], "energy_above_that_mixture_meV_per_atom": 14}, "structure": {"cell": {"a": 5.638, "b": 4.106, "c": 9.44, "beta": 97.5}, "sites": [["Np", "2e", 0.2172, 0.25, 0.3465], ["Se", "2e", 0.0367, 0.25, 0.8285], ["Se", "2e", 0.6248, 0.25, 0.8401], ["Se", "2e", 0.7352, 0.25, 0.4367]], "relaxed_in": "r²SCAN+rVV10", "before_relaxation": {"source": "a calculated one from the Materials Project", "space_group": "P2_1/m", "cell": {"a": 5.679, "b": 4.118, "c": 9.679, "beta": 97.42}, "sites": [["Np", "2e", 0.2179, 0.25, 0.3493], ["Se", "2e", 0.0318, 0.25, 0.8234], ["Se", "2e", 0.6223, 0.25, 0.8313], ["Se", "2e", 0.7361, 0.25, 0.4392]]}}, "notes_on_the_results": {"notes": ["DFT reaches this structure both by itself and after a learned potential has taken the relaxation's first steps. No distortion of lower symmetry was looked for, except any that an order of spins or orbitals brings, so the crystal may be unstable against one.", "The strongest bonds, judged by their lengths, form layers, and the shortest contact between those is Se–Se at 3.90 Å.", "Another structure of this formula, one built by analogy with a form of NpTe₃, in space group Cmcm, lies 16 meV per atom above the crystal.", "The magnetic order is undecided, since the lowest states are too close to rank with confidence.", "It has no gap, as the valence and conduction bands overlap, by at least 0.08 eV. r²SCAN puts the filled 5f levels of neptunium too high and the empty ones too low, which can close a gap.", "With spin–orbit coupling it has no gap, as the valence and conduction bands overlap by at least 0.04 eV. Without it there is none, as they overlap by at least 0.08 eV. The two overlaps come from different k-points, so a change in them needn't all be the coupling's.", "Its bands, in r²SCAN+rVV10, touch or overlap only slightly, and that functional can close a real gap.", "No value is given for the states at the Fermi level or the Sommerfeld coefficient, since the states vary too steeply with energy there for an average to describe them."]}, "run_times": {"relaxation_and_ground_state": ["r²SCAN+rVV10 single point, 2 runs (8 atoms, 48 k-points, spin-polarised): 67 s to 4.9 min each on 4 vCPUs (AMD EPYC).", "r²SCAN+rVV10 single point, 15 runs (spin-polarised, light settings): from 24 s (8 atoms, 210 k-points) to 9.9 min (32 atoms, 60 k-points) on 16 vCPUs (AMD EPYC), summing to 20 min.", "r²SCAN+rVV10 relaxation, 5 runs (spin-polarised): from 99 s (8 atoms, 80 k-points, 5 steps) to 5.5 min (8 atoms, 180 k-points, 11 steps) on 16 vCPUs (AMD EPYC), summing to 16 min.", "r²SCAN+rVV10 single point with band energies, 2 runs (16 atoms, 224 k-points, spin-polarised): 2.1 min (bands at 26 k-points) and 2.6 min (bands at 164 k-points) on 16 vCPUs (AMD EPYC).", "r²SCAN+rVV10 single point with density of states (16 atoms, 50 k-points, 400-point k-mesh for the density of states, spin-polarised): 61 s on 16 vCPUs (AMD EPYC).", "r²SCAN+rVV10+SOC single point with density of states (16 atoms, 50 k-points, 400-point k-mesh for the density of states): 19 min on 16 vCPUs (AMD EPYC).", "r²SCAN+rVV10+SOC single point with band energies (16 atoms, 50 k-points, bands at 15 k-points): 15 min on 16 vCPUs (AMD EPYC).", "Together these used 21 vCPU-hours."]}}